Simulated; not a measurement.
{"material": "amorphous Hf₃₉La₃₅Zr₂₆ oxynitride with 43% N", "family": "amorphous high-κ oxides", "design": {"base": "La", "second": "Zr", "second_percent": 26, "third": "Hf", "third_percent": 39, "fourth": null, "fourth_percent": 0, "nitrogen": 43}, "nominal_atomic_percent": {"Hf": 15.59, "La": 13.99, "N": 25.81, "O": 34.22, "Zr": 10.39}, "method": "One cell of this glass, which learned potentials quenched from the melt and DFT then relaxed. One cell's values scatter about the glass's. Springs kept the hot anions from pairing. So fast a quench leaves more disorder than a real glass has, and the composition may really crystallise or unmix. VASP then calculated the cells in r²SCAN+rVV10 at one k-point, without spin. A cell counts as relaxed if no force is over 0.15 eV/Å. A learned potential proposes how the ions follow a strain or a field, and directions in which it slides are pinned. That can leave one cell's modulus a fifth too high. The moduli are Voigt's averages, an upper bound. Neighbours are counted within 1.32 times the cation's usual distance to its three nearest anions, and their means are over the cations. The mean bond length averages each kind of bond's median. The formation energy is from the elements' crystals and molecules, whose runs had their own cutoff and k-meshes, with no correction. The electrons' responses are plain r²SCAN's. The spectrum is of independent electrons on a finer mesh, with the empty bands raised by HSE06's shift. Tauc's line is fitted where α is 30,000 to 200,000 per cm, and no gap is given where it ends well below the cells' lowest transitions. The index is at 633 nm, from ε∞ in a finite field, with that spectrum's dispersion.", "check_against_measurements": {"summary": "Against measurements on dense films and bulk glasses of oxides and oxynitrides, this method's mean error, and its root-mean-square error in a change, were: density 1% low and 5% (45 cases); Young's modulus 18% low and 21% (29 cases); index 1% high and 3% (34 cases); dielectric constant κ 3% low and 37% (76 cases); Tauc gap 13% low and 23% (31 cases, and 1 with no value). Over amorphous materials of all sorts, they were 1% high and 2% for 50 bond lengths, and 1% high and 13% for 53 coordination numbers. No formation energy or thermal conductivity was compared.", "properties": {"density": {"bar": "met", "least_change_taken_as_resolved": "12%"}, "Young's modulus": {"bar": "missed, with an error in a change of 21% (23% among films), against a bar of 11% and 64% for predicting no change", "least_change_taken_as_resolved": "26%"}, "refractive index": {"bar": "missed, with an error in a change of 4.1% among films, against a bar of 3.5% and 19% for predicting no change", "least_change_taken_as_resolved": "7%"}, "dielectric constant κ": {"bar": "missed, with an error in a change of 37% (45% among films), against a bar of 15% and 90% for predicting no change", "least_change_taken_as_resolved": "57%"}, "Tauc gap": {"bar": "missed, with an error in a change of 23%, against a bar of 9% and 39% for predicting no change", "least_change_taken_as_resolved": "26%"}, "mean bond length": {"bar": "missed, with an error in a change of 2.7% among films, against a bar of 2% and 22% for predicting no change", "least_change_taken_as_resolved": "4%"}, "mean coordination number": {"bar": "missed, with an error in a change of 13% (15% among films), against a bar of 10% and 69% for predicting no change", "least_change_taken_as_resolved": "17%"}}}, "known_limit": "In the comparison with measurements, five of nine films with much La or Zr had a calculated κ of 1.6 to 1.8 times the measured one, though two of LaLuO₃ had a third too little. So a rise in κ that comes from adding either may not be real.", "atoms_in_the_cell": {"Hf": 15, "La": 14, "N": 26, "O": 34, "Zr": 11}, "density_g_per_cm3": 7.129, "youngs_modulus_gpa": 110.502, "mean_coordination": 5.825, "mean_bond_length_angstrom": 2.29, "formation_energy_ev_per_atom": -2.781, "bulk_modulus_gpa": 102.468, "shear_modulus_gpa": 41.848, "failures": [], "structure_from_the_learned_potential": {"cubic_cell_side_angstrom": 11.495, "positions_angstrom": {"Hf": [[7.877, 8.656, 2.842], [9.479, 3.421, 6.788], [2.323, 10.807, 8.876], [7.42, 1.223, 5.844], [2.693, 8.558, 2.91], [2.449, 6.856, 8.826], [2.114, 5.971, 1.228], [9.905, 9.508, 9.334], [7.882, 9.581, 5.996], [11.324, 5.18, 3.355], [5.183, 5.458, 2.592], [4.198, 10.883, 0.175], [8.357, 5.556, 1.482], [3.155, 2.895, 1.628], [2.131, 9.532, 6.192]], "La": [[11.189, 3.181, 0.969], [3.045, 5.95, 5.269], [10.969, 8.198, 1.046], [8.262, 6.097, 8.675], [0.672, 3.613, 8.671], [5.138, 10.8, 3.776], [10.809, 0.253, 6.959], [6.762, 2.348, 1.474], [5.327, 8.469, 8.191], [6.947, 0.078, 9.205], [7.608, 6.103, 5.086], [10.99, 7.174, 6.406], [1.601, 2.155, 4.952], [5.158, 5.269, 10.683]], "N": [[2.185, 11.17, 11.155], [9.179, 8.401, 4.774], [6.928, 10.012, 1.529], [9.589, 9.74, 2.313], [6.5, 4.791, 1.139], [11.325, 2.67, 6.721], [8.909, 11.329, 5.117], [9.041, 3.985, 0.327], [5.199, 9.616, 10.403], [8.109, 9.848, 10.386], [5.734, 2.262, 6.749], [3.237, 3.704, 5.741], [4.208, 0.404, 8.998], [2.328, 11.396, 6.852], [6.147, 10.895, 6.637], [4.46, 1.513, 0.445], [8.536, 2.799, 5.067], [11.473, 5.829, 1.435], [3.543, 10.199, 1.994], [6.843, 3.904, 9.443], [0.151, 10.627, 8.906], [3.435, 9.006, 4.789], [2.648, 8.814, 8.12], [3.497, 6.657, 2.782], [7.897, 1.187, 11.019], [0.796, 6.397, 4.628]], "O": [[1.739, 7.954, 1.136], [1.772, 4.208, 2.542], [8.553, 1.721, 7.686], [3.893, 3.641, 9.226], [10.491, 10.273, 11.229], [3.811, 4.756, 0.955], [6.847, 6.804, 2.866], [8.48, 7.502, 0.897], [6.497, 7.105, 9.943], [6.653, 9.191, 4.374], [11.374, 0.453, 4.417], [10.748, 2.205, 10.248], [11.072, 3.099, 3.478], [9.256, 5.402, 3.289], [11.457, 0.77, 1.131], [2.461, 6.172, 10.658], [8.982, 10.266, 7.734], [9.444, 5.471, 6.422], [7.331, 7.936, 7.097], [1.216, 5.862, 7.714], [8.791, 1.225, 2.15], [0.85, 9.684, 2.931], [0.153, 9.454, 5.872], [4.785, 3.291, 2.795], [2.26, 1.413, 2.694], [5.459, 5.056, 4.55], [3.875, 1.102, 4.936], [1.939, 2.906, 11.444], [9.777, 4.182, 8.738], [10.182, 7.615, 8.952], [1.592, 1.438, 9.147], [6.371, 1.352, 4.063], [6.728, 5.255, 7.053], [4.219, 6.296, 8.19]], "Zr": [[1.59, 11.274, 1.838], [5.538, 3.941, 7.891], [4.434, 0.56, 6.898], [9.698, 1.615, 3.872], [0.211, 0.435, 10.575], [6.817, 8.7, 11.297], [3.36, 1.962, 10.155], [8.66, 2.95, 10.126], [10.453, 9.976, 4.141], [8.714, 11.044, 0.791], [4.9, 2.96, 4.86]]}}, "structure_relaxed_by_dft": {"cubic_cell_side_angstrom": 11.502, "positions_angstrom": {"Hf": [[7.876, 8.668, 2.832], [9.502, 3.421, 6.802], [2.314, 10.77, 8.884], [7.438, 1.236, 5.84], [2.692, 8.564, 2.919], [2.453, 6.855, 8.826], [2.108, 5.988, 1.214], [9.905, 9.508, 9.334], [7.891, 9.594, 6.004], [11.341, 5.191, 3.349], [5.184, 5.458, 2.603], [4.19, 10.901, 0.182], [8.369, 5.572, 1.488], [3.141, 2.909, 1.603], [2.135, 9.53, 6.182]], "La": [[11.195, 3.166, 0.98], [3.034, 5.96, 5.307], [10.99, 8.221, 1.022], [8.269, 6.092, 8.691], [0.688, 3.616, 8.711], [5.155, 10.802, 3.785], [10.838, 0.246, 6.971], [6.742, 2.334, 1.486], [5.345, 8.446, 8.214], [6.963, 0.082, 9.214], [7.61, 6.125, 5.093], [10.984, 7.177, 6.417], [1.624, 2.123, 4.97], [5.168, 5.257, 10.694]], "N": [[2.175, 11.189, 11.185], [9.179, 8.396, 4.776], [6.919, 10.041, 1.551], [9.597, 9.754, 2.307], [6.517, 4.762, 1.159], [11.351, 2.67, 6.754], [8.935, 11.333, 5.13], [9.073, 4.021, 0.315], [5.173, 9.607, 10.422], [8.108, 9.865, 10.393], [5.743, 2.28, 6.733], [3.228, 3.717, 5.707], [4.211, 0.371, 9.013], [2.328, 11.395, 6.861], [6.173, 10.928, 6.637], [4.46, 1.532, 0.437], [8.577, 2.787, 5.068], [11.453, 5.876, 1.431], [3.524, 10.232, 2.01], [6.84, 3.916, 9.449], [0.158, 10.607, 8.932], [3.454, 9.009, 4.792], [2.664, 8.799, 8.092], [3.487, 6.651, 2.781], [7.916, 1.2, 11.022], [0.796, 6.41, 4.626]], "O": [[1.755, 7.976, 1.116], [1.724, 4.221, 2.481], [8.571, 1.718, 7.665], [3.889, 3.635, 9.227], [10.478, 10.291, 11.222], [3.813, 4.773, 0.961], [6.83, 6.805, 2.865], [8.476, 7.523, 0.923], [6.516, 7.103, 9.991], [6.669, 9.205, 4.383], [11.412, 0.423, 4.404], [10.757, 2.211, 10.254], [11.092, 3.108, 3.489], [9.266, 5.415, 3.289], [11.438, 0.745, 1.133], [2.418, 6.149, 10.647], [8.985, 10.266, 7.743], [9.44, 5.474, 6.427], [7.328, 7.952, 7.113], [1.25, 5.879, 7.672], [8.806, 1.249, 2.154], [0.853, 9.664, 2.958], [0.149, 9.45, 5.897], [4.756, 3.292, 2.788], [2.242, 1.446, 2.684], [5.471, 5.039, 4.556], [3.884, 1.102, 4.944], [1.918, 2.894, 11.42], [9.797, 4.186, 8.741], [10.187, 7.613, 8.961], [1.595, 1.405, 9.141], [6.381, 1.379, 4.049], [6.726, 5.281, 7.068], [4.228, 6.28, 8.212]], "Zr": [[1.57, 11.284, 1.878], [5.529, 3.96, 7.891], [4.451, 0.583, 6.925], [9.738, 1.613, 3.872], [0.226, 0.441, 10.59], [6.803, 8.735, 11.318], [3.367, 1.941, 10.14], [8.668, 2.965, 10.146], [10.467, 9.96, 4.145], [8.738, 11.069, 0.805], [4.907, 2.954, 4.838]]}}, "run_times": ["melt and quench on the learned potential PET-MAD-S 1.6 (with VASP's single points, to correct its pressure), 6 runs (100 to 103 atoms): 8,453 to 10,747 s each on 4 vCPUs (AMD EPYC).", "r²SCAN+rVV10 relaxation in VASP, 6 runs (100 to 103 atoms): 526 to 2,606 s each on 16 vCPUs (AMD EPYC, Intel Xeon).", "r²SCAN response to a field in VASP, 4 runs (100 to 103 atoms): 1,921 to 6,575 s each on 16 vCPUs (AMD EPYC, Intel Xeon).", "r²SCAN+rVV10 force constants in VASP, 4 runs (100 to 103 atoms): 1,136 to 1,842 s each on 16 vCPUs (AMD EPYC).", "r²SCAN+rVV10 elastic constants in VASP, 6 runs (100 to 103 atoms): 1,141 to 2,738 s each on 16 vCPUs (AMD EPYC, Intel Xeon).", "HSE06 levels in VASP, 4 runs (100 to 103 atoms): 411 to 868 s each on 16 vCPUs (AMD EPYC, Intel Xeon).", "r²SCAN optical spectrum in VASP, 4 runs (100 to 103 atoms): 975 to 1,408 s each on 16 vCPUs (AMD EPYC, Intel Xeon)."]}